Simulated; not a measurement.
{"formula": "MnWO4", "space_group": "C2/c", "property": "effective masses", "method": {"name": "r²SCAN+U+rVV10 without spin–orbit coupling or phonons, as the bare bands' conductivity masses, averaged over each edge's carriers at 300 K", "program": "The DFT code and BoltzTraP2 26.3.1"}, "notes": ["A carrier's mass is the harmonic mean over directions.", "The distance to the next band is the least at one k-point, among the states within 0.1 eV of the edge.", "The masses are averaged over magnetic domains.", "Spin–orbit coupling on its heavy atoms can change the masses markedly.", "The moments are held in their order, which a real crystal may have lost at 300 K. Another order, even of nearly the same energy, can halve or double a heavy mass.", "These masses can depend strongly on the U, and with the same U two codes differed by a quarter in one of our tests. Real carriers in such a crystal may hop as small polarons, which are left out.", "The remaining notes are on the crystal's structure and ground state.", "In our tests on oxides of divalent Mn or Ni, the gap in r²SCAN with a U was mostly too narrow, by up to 1.8 eV.", "r²SCAN+U+rVV10 can choose the wrong magnetic order, or give one to a crystal that really has none."], "caution": "Some of these results are doubtful; see the notes after them.", "values": {"electron_mass_mₑ": 1.6, "electron_masses_by_direction_mₑ": {"at 14° from a": 1.1, "along b": 1.9, "at 14° from the normal to the ab plane": 2.3}, "electron_density_of_states_mass_mₑ": 1.6, "effective_density_of_conduction_states_at_300_K_per_cm3": 5.3e+19, "distance_to_the_next_conduction_band_of_its_spin_eV": 0.4, "hole_mass_mₑ": 4.6, "hole_masses_by_direction_mₑ": {"at 14° from the normal to the bc plane": 3.2, "along b": 5.3, "at 14° from c": 6.4}, "hole_density_of_states_mass_mₑ": 5.3, "effective_density_of_valence_states_at_300_K_per_cm3": 3.1e+20, "distance_to_the_next_valence_band_of_its_spin_eV": 0.12}, "structure": {"cell": {"a": 6.727, "b": 11.231, "c": 4.796, "beta": 130.86}, "sites": [["Mn", "4e", 0, 0.1372, 0.25], ["W", "4e", 0, 0.6001, 0.25], ["O", "8f", 0.1786, 0.3015, 0.6926], ["O", "8f", 0.232, 0.4581, 0.2339]], "relaxed_in": "r²SCAN+U+rVV10 (U = 1.7 eV on Mn and 3 eV on W)", "starting_structure": "a calculated one from the Alexandria database"}, "ground_state": {"method": "r²SCAN+U+rVV10", "program": "dft", "energy_above_hull_meV_per_atom": 69, "magnetic_order": "antiferromagnetic"}, "notes_on_the_results": {"notes": ["The magnetic cell is twice as large as the crystal's primitive cell. That folds the bands, so the next band can be the same one, brought from another wavevector.", "The remaining notes are on the crystal's structure and ground state.", "The crystal's relaxation moved far from the starting structure.", "The crystal's strongest bonds, judged by their lengths, formed layers before its relaxation, and now form a three-dimensional network.", "The crystal lies 69 meV per atom above another structure of this formula, a measured one (COD 9013908) in space group P2/c."], "on_the_method": {"known_error": "We have no test on magnets or on bands as narrow as its holes', whose masses depend strongly on the functional and the U, and whose real carriers often hop as small polarons."}}, "run_times": {"this_property": ["r²SCAN+U+rVV10 single point with band energies, 5 runs (24 atoms, 144 k-points, spin-polarised): from 54 s (bands at 98 k-points) to 1.9 min (bands at 320 k-points) on 16 vCPUs, summing to 6.0 min.", "BoltzTraP2, band interpolation and Boltzmann transport (24 atoms, 8 bands, 618 irreducible k-points): 7 s on 4 vCPUs (AMD EPYC).", "Together these used 96 vCPU-minutes."]}}